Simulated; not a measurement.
{"formula": "La3MgZn4", "space_group": "R-3m", "property": "electric field gradients and quadrupole couplings", "method": {"name": "r²SCAN", "program": "dft", "known_error": "In our tests on 74 crystals, 83 quadrupole couplings of various elements lay typically 10% from the measured ones, and within 25% four times in five, though small ones can be far off."}, "notes": ["The gradients are for atoms at rest. Vzz is the tensor's principal value of largest size. A coupling is the size of eQVzz/h, for the isotope's tabulated quadrupole moment Q (Stone, IAEA, INDC(NDS)-0833, 2021). A site's number counts its element's sites in the structure's order."], "caution": "Some of these results are doubtful; see the notes after them.", "structure": {"cell": {"a": 5.125, "c": 25.925}, "sites": [["La", "3a", 0, 0, 0], ["La", "6c", 0, 0, 0.2435], ["Mg", "3b", 0, 0, 0.5], ["Zn", "6c", 0, 0, 0.1263], ["Zn", "6c", 0, 0, 0.3775]], "relaxed_in": "r²SCAN", "starting_structure": "a calculated one from the Alexandria database"}, "values": {"sites": {"La1": {"Vzz_1e21_V_per_m2": 0.16, "asymmetry": 0.0, "Vzz_axis": "along c (towards a neighbouring Zn)", "isotope": "139La", "quadrupole_coupling_size_MHz": 0.808, "highest_NQR_line_MHz": 0.173}, "La2": {"Vzz_1e21_V_per_m2": 0.62, "asymmetry": 0.0, "Vzz_axis": "along c (towards a neighbouring Zn)", "isotope": "139La", "quadrupole_coupling_size_MHz": 3.11, "highest_NQR_line_MHz": 0.666}, "Mg": {"Vzz_1e21_V_per_m2": 0.62, "asymmetry": 0.0, "isotope": "25Mg", "quadrupole_coupling_size_MHz": 2.97, "highest_NQR_line_MHz": 0.89}, "Zn1": {"Vzz_1e21_V_per_m2": 0.37, "asymmetry": 0.0, "isotope": "67Zn", "quadrupole_coupling_size_MHz": 1.08, "highest_NQR_line_MHz": 0.324}, "Zn2": {"Vzz_1e21_V_per_m2": -0.85, "asymmetry": 0.0, "isotope": "67Zn", "quadrupole_coupling_size_MHz": 2.51, "highest_NQR_line_MHz": 0.754}}}, "ground_state": {"method": "r²SCAN", "program": "dft", "energy_above_hull_meV_per_atom": 53, "magnetic_order": "none"}, "notes_on_the_results": {"notes": ["At La1, a coarser mesh of k-points changes the gradient by 9%.", "At Mg, Zn1 and Zn2, a coarser mesh of k-points may change the gradient by up to a quarter, or by 0.04 × 10²¹ V/m² where it is small."]}, "run_times": {"this_property": ["r²SCAN single point with electric field gradients, 2 runs (8 atoms): 8 s (1,323 k-points) and 17 s (2,048 k-points) on 16 vCPUs (AMD EPYC)."]}}